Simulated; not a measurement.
{"series": "Responses to fields and strains: Fluorite oxides with 1 uncompensated anion vacancy, in a cell of 32 formula units, as a (111) film at +2% strain", "what_changes": "the host", "about": "These values are gathered from the members' own records, and the series may have further members that aren't given here. A pair of members is compared in the methods that have both. The methods disagree on it if two put it in opposite orders, each by more than any stated margin, and it's otherwise too close to tell if one is within that margin. Signs are counted likewise. A percentage is null where the mean size is within the margin. Agreement between methods doesn't show that they're right.", "quantities": [{"quantity": "the polar phase's static permittivity normal to the film", "methods_and_checks": ["DFT, for one domain at 0 K, from structures that the learned potential PET-MAD proposed. Each functional has its own relaxations. Against measurements, the static permittivity of stress-free cells in r²SCAN+rVV10 had errors of −31 to +145% (8 values) in HfO2 and its alloys and −11 to +27% (6 values) in ZrO2 and its alloys."], "members": [{"member": "Hf0.5Zr0.5O2", "r²SCAN+rVV10": 24.0, "r²SCAN": 24.9, "PBEsol": 25.3, "LDA": 23.8}, {"member": "HfO2", "r²SCAN+rVV10": 21.6, "r²SCAN": 22.3, "PBEsol": 23.0, "LDA": 21.8}, {"member": "ZrO2", "r²SCAN+rVV10": 26.5, "r²SCAN": 27.5, "PBEsol": 27.9, "LDA": 26.0}], "agreement": {"margin": 0.3, "all methods": {"on_each_member's_sign": {"agree": 3, "disagree": 0}, "on_each_pair's_order": {"agree": 3, "disagree": 0}}, "r²SCAN against r²SCAN+rVV10": {"on_each_member's_sign": {"agree": 3, "disagree": 0}, "on_each_pair's_order": {"agree": 3, "disagree": 0}, "mean_difference": 0.867, "mean_absolute_difference_as_percent_of_the_mean_size": 3.6, "mean_absolute_difference_in_changes_between_members_as_percent_of_their_mean_size": 6.1}, "PBEsol against r²SCAN+rVV10": {"on_each_member's_sign": {"agree": 3, "disagree": 0}, "on_each_pair's_order": {"agree": 3, "disagree": 0}, "mean_difference": 1.37, "mean_absolute_difference_as_percent_of_the_mean_size": 5.7, "mean_absolute_difference_in_changes_between_members_as_percent_of_their_mean_size": 2.0}, "LDA against r²SCAN+rVV10": {"on_each_member's_sign": {"agree": 3, "disagree": 0}, "on_each_pair's_order": {"agree": 3, "disagree": 0}, "mean_difference": -0.167, "mean_absolute_difference_as_percent_of_the_mean_size": 1.2, "mean_absolute_difference_in_changes_between_members_as_percent_of_their_mean_size": 14.3}}}, {"quantity": "the polar phase's e33, in C/m²", "methods_and_checks": ["DFT, for one domain at 0 K, from structures that the learned potential PET-MAD proposed. Each functional has its own relaxations. Signs are for an axis along the polarisation, as counted from the fluorite structure. This quantity wasn't checked against measurements in HfO2 or ZrO2."], "members": [{"member": "Hf0.5Zr0.5O2", "r²SCAN+rVV10": -1.61, "r²SCAN": -1.59, "PBEsol": -1.54, "LDA": -1.61}, {"member": "HfO2", "r²SCAN+rVV10": -1.51, "r²SCAN": -1.54, "PBEsol": -1.45, "LDA": -1.47}, {"member": "ZrO2", "r²SCAN+rVV10": -1.8, "r²SCAN": -1.74, "PBEsol": -1.7, "LDA": -1.8}], "agreement": {"margin": 0.015, "all methods": {"on_each_member's_sign": {"agree": 3, "disagree": 0}, "on_each_pair's_order": {"agree": 3, "disagree": 0}}, "r²SCAN against r²SCAN+rVV10": {"on_each_member's_sign": {"agree": 3, "disagree": 0}, "on_each_pair's_order": {"agree": 3, "disagree": 0}, "mean_difference": 0.0167, "mean_absolute_difference_as_percent_of_the_mean_size": 2.2, "mean_absolute_difference_in_changes_between_members_as_percent_of_their_mean_size": 31.0}, "PBEsol against r²SCAN+rVV10": {"on_each_member's_sign": {"agree": 3, "disagree": 0}, "on_each_pair's_order": {"agree": 3, "disagree": 0}, "mean_difference": 0.0767, "mean_absolute_difference_as_percent_of_the_mean_size": 4.7, "mean_absolute_difference_in_changes_between_members_as_percent_of_their_mean_size": 13.8}, "LDA against r²SCAN+rVV10": {"on_each_member's_sign": {"agree": 3, "disagree": 0}, "on_each_pair's_order": {"agree": 3, "disagree": 0}, "mean_difference": 0.0133, "mean_absolute_difference_as_percent_of_the_mean_size": 0.8, "mean_absolute_difference_in_changes_between_members_as_percent_of_their_mean_size": 13.8}}}, {"quantity": "the polar phase's d33 with its plane clamped, in pm/V", "methods_and_checks": ["DFT, for one domain at 0 K, from structures that the learned potential PET-MAD proposed. Each functional has its own relaxations. Signs are for an axis along the polarisation, as counted from the fluorite structure. This quantity wasn't checked against measurements in HfO2 or ZrO2."], "members": [{"member": "Hf0.5Zr0.5O2", "r²SCAN+rVV10": -1.39, "r²SCAN": -1.57, "PBEsol": -1.12, "LDA": -0.81}, {"member": "HfO2", "r²SCAN+rVV10": -0.85, "r²SCAN": -1.02, "PBEsol": -0.72, "LDA": -0.47}, {"member": "ZrO2", "r²SCAN+rVV10": -0.95, "r²SCAN": -0.91, "PBEsol": -0.71, "LDA": -0.49}], "agreement": {"margin": 0.05, "all methods": {"on_each_member's_sign": {"agree": 3, "disagree": 0}, "on_each_pair's_order": {"agree": 2, "disagree": 1}}, "r²SCAN against r²SCAN+rVV10": {"on_each_member's_sign": {"agree": 3, "disagree": 0}, "on_each_pair's_order": {"agree": 2, "disagree": 1}, "mean_difference": -0.103, "mean_absolute_difference_as_percent_of_the_mean_size": 12.2, "mean_absolute_difference_in_changes_between_members_as_percent_of_their_mean_size": 40.7}, "PBEsol against r²SCAN+rVV10": {"on_each_member's_sign": {"agree": 3, "disagree": 0}, "on_each_pair's_order": {"agree": 2, "disagree": 0, "too_close_to_tell": 1}, "mean_difference": 0.213, "mean_absolute_difference_as_percent_of_the_mean_size": 20.1, "mean_absolute_difference_in_changes_between_members_as_percent_of_their_mean_size": 25.9}, "LDA against r²SCAN+rVV10": {"on_each_member's_sign": {"agree": 3, "disagree": 0}, "on_each_pair's_order": {"agree": 2, "disagree": 0, "too_close_to_tell": 1}, "mean_difference": 0.473, "mean_absolute_difference_as_percent_of_the_mean_size": 44.5, "mean_absolute_difference_in_changes_between_members_as_percent_of_their_mean_size": 37.0}}}, {"quantity": "the tetragonal phase's static permittivity normal to the film, with its fourfold axis at about 55° to the film's normal", "methods_and_checks": ["DFT, for one domain at 0 K, from structures that the learned potential PET-MAD proposed. Each functional has its own relaxations. Against measurements, the static permittivity of stress-free cells in r²SCAN+rVV10 had errors of −31 to +145% (8 values) in HfO2 and its alloys and −11 to +27% (6 values) in ZrO2 and its alloys."], "members": [{"member": "Hf0.5Zr0.5O2", "note": "In every method the tetragonal cell has distorted with the cell's own period, and only 29 to 46% of the Hf and Zr that could have eight bonds keep them. That can halve its permittivity.", "r²SCAN+rVV10": 30.1, "r²SCAN": 30.2, "PBEsol": 30.0, "LDA": 29.1}, {"member": "HfO2", "note": "In every method the tetragonal cell has distorted with the cell's own period, and only 21 to 29% of the Hf and Zr that could have eight bonds keep them. That can halve its permittivity.", "r²SCAN+rVV10": 26.2, "r²SCAN": 26.8, "PBEsol": 27.1, "LDA": 26.1}, {"member": "ZrO2", "note": "In r²SCAN the tetragonal cell has distorted with the cell's own period, and only 43% of the Hf and Zr that could have eight bonds keep them. That can halve its permittivity. The other methods are in a less distorted form.", "r²SCAN+rVV10": 31.8, "r²SCAN": 30.1, "PBEsol": 33.3, "LDA": 30.9}], "agreement": {"margin": 0.3, "all methods": {"on_each_member's_sign": {"agree": 3, "disagree": 0}, "on_each_pair's_order": {"agree": 2, "disagree": 0, "too_close_to_tell": 1}}, "r²SCAN against r²SCAN+rVV10": {"on_each_member's_sign": {"agree": 3, "disagree": 0}, "on_each_pair's_order": {"agree": 2, "disagree": 0, "too_close_to_tell": 1}, "mean_difference": -0.333, "mean_absolute_difference_as_percent_of_the_mean_size": 2.7, "mean_absolute_difference_in_changes_between_members_as_percent_of_their_mean_size": 41.1}, "PBEsol against r²SCAN+rVV10": {"on_each_member's_sign": {"agree": 3, "disagree": 0}, "on_each_pair's_order": {"agree": 3, "disagree": 0}, "mean_difference": 0.767, "mean_absolute_difference_as_percent_of_the_mean_size": 2.8, "mean_absolute_difference_in_changes_between_members_as_percent_of_their_mean_size": 28.6}, "LDA against r²SCAN+rVV10": {"on_each_member's_sign": {"agree": 3, "disagree": 0}, "on_each_pair's_order": {"agree": 3, "disagree": 0}, "mean_difference": -0.667, "mean_absolute_difference_as_percent_of_the_mean_size": 2.3, "mean_absolute_difference_in_changes_between_members_as_percent_of_their_mean_size": 16.1}}}, {"quantity": "the monoclinic phase's static permittivity normal to the film, with its long axis (when stress-free) at about 55° to the film's normal, its twofold axis at about 55° to the film's normal and the normal within its obtuse angle", "methods_and_checks": ["DFT, for one domain at 0 K, from structures that the learned potential PET-MAD proposed. Each functional has its own relaxations. Against measurements, the static permittivity of stress-free cells in r²SCAN+rVV10 had errors of −31 to +145% (8 values) in HfO2 and its alloys and −11 to +27% (6 values) in ZrO2 and its alloys."], "members": [{"member": "Hf0.5Zr0.5O2", "r²SCAN+rVV10": 20.5, "r²SCAN": 20.9, "PBEsol": 21.4, "LDA": 20.3}, {"member": "HfO2", "r²SCAN+rVV10": 19.3, "r²SCAN": 19.7, "PBEsol": 20.2, "LDA": 19.3}, {"member": "ZrO2", "r²SCAN+rVV10": 22.1, "r²SCAN": 22.5, "PBEsol": 22.9, "LDA": 21.5}], "agreement": {"margin": 0.2, "all methods": {"on_each_member's_sign": {"agree": 3, "disagree": 0}, "on_each_pair's_order": {"agree": 3, "disagree": 0}}, "r²SCAN against r²SCAN+rVV10": {"on_each_member's_sign": {"agree": 3, "disagree": 0}, "on_each_pair's_order": {"agree": 3, "disagree": 0}, "mean_difference": 0.4, "mean_absolute_difference_as_percent_of_the_mean_size": 1.9, "mean_absolute_difference_in_changes_between_members_as_percent_of_their_mean_size": 0.0}, "PBEsol against r²SCAN+rVV10": {"on_each_member's_sign": {"agree": 3, "disagree": 0}, "on_each_pair's_order": {"agree": 3, "disagree": 0}, "mean_difference": 0.867, "mean_absolute_difference_as_percent_of_the_mean_size": 4.2, "mean_absolute_difference_in_changes_between_members_as_percent_of_their_mean_size": 3.6}, "LDA against r²SCAN+rVV10": {"on_each_member's_sign": {"agree": 3, "disagree": 0}, "on_each_pair's_order": {"agree": 3, "disagree": 0}, "mean_difference": -0.267, "mean_absolute_difference_as_percent_of_the_mean_size": 1.3, "mean_absolute_difference_in_changes_between_members_as_percent_of_their_mean_size": 21.4}}}]}